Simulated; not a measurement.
{"formula": "La3WO6Cl3", "space_group": "P6_3/m", "property": "elastic stiffness", "method": {"name": "r²SCAN, from the stresses under strains of about 1% with the atoms relaxed, at 0 K", "program": "dft", "known_error": "In our tests of r²SCAN on semiconductors and insulators without moments, the bulk modulus was typically 6% from the measured one (167 crystals), and the shear modulus 4%, mostly too high (57)."}, "notes": ["The constants are the independent ones, in Voigt's notation, with x along a and y in the plane of a and b.", "The first three moduli are a polycrystal's, as Hill's means of Reuss's and Voigt's bounds, and they give the sound speeds and the Debye temperature. The hydrostatic bulk modulus is a single crystal's, in the limit of zero pressure. The minimum conductivity is Cahill's estimate of what vibrations alone would carry in the same solid fully disordered, at high temperature, and isn't the crystal's.", "An elastically stable crystal can still have unstable vibrations.", "The values leave out spin–orbit coupling.", "The remaining notes are on the crystal's structure and ground state.", "In a wide-gap oxide of Ti, V, Nb, Ta, Mo or W, the gap in r²SCAN is typically 0 to 15% below the measured edge of absorption, by our tests."], "structure": {"cell": {"a": 9.446, "c": 5.447}, "sites": [["La", "6h", 0.4054, 0.0899, 0.25], ["W", "2c", "1/3", "2/3", 0.25], ["O", "12i", 0.1635, 0.5273, 0.0229], ["Cl", "6h", 0.0476, 0.8062, 0.25]], "relaxed_in": "r²SCAN", "starting_structure": "a measured one from the Crystallography Open Database"}, "values": {"bulk_modulus_GPa": 98.3, "shear_modulus_GPa": 52.5, "young_modulus_GPa": 134, "poisson_ratio": 0.27, "elastically_stable": true, "elastic_constants_GPa": {"C11": 166, "C12": 67.0, "C13": 53.7, "C33": 206, "C44": 47.7}, "density_g_per_cm3": 6.33, "hydrostatic_bulk_modulus_GPa": 98.1, "bulk_modulus_bounds_GPa": [98.1, 98.5], "shear_modulus_bounds_GPa": [51.8, 53.2], "universal_anisotropy_index": 0.13, "bulk_over_shear_modulus": 1.87, "young_moduli_along_x_y_z_GPa": [133, 133, 181], "linear_compressibilities_along_x_y_z_per_TPa": [3.61, 3.61, 2.97], "longitudinal_sound_speed_km_per_s": 5.15, "transverse_sound_speed_km_per_s": 2.88, "mean_sound_speed_km_per_s": 3.2, "debye_temperature_K": 377, "minimum_lattice_thermal_conductivity_W_per_m_K": 0.95}, "ground_state": {"method": "r²SCAN", "program": "dft", "energy_above_hull_meV_per_atom": 0, "magnetic_order": "none"}, "run_times": {"this_property": ["r²SCAN relaxation in a fixed cell for the elastic constants, 5 runs (26 atoms, 54 k-points): from 16 s (4 steps) to 36 s (5 steps) on 16 vCPUs (AMD EPYC), summing to 2.1 min."]}}